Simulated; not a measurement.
{"property": "capture of carriers at a defect's level", "host": "α-quartz SiO₂", "formula": "SiO2", "space_group": "P3_221", "defect": "Al on a site of Si next to Ge on a site of Si", "symbol": "Al_Si–Ge_Si", "level": "(+1/0)", "series": ["Capture at the levels of Al_Si–Ge_Si in α-quartz SiO₂", "Capture at the (+1/0) level of Al_Si in α-quartz SiO₂, alone and with a neighbouring defect", "Capture at the (+1/0) level of Ge_Si in α-quartz SiO₂, alone and with a neighbouring defect"], "method": "Every value is calculated by DFT, and not measured, in our plane-wave PAW DFT code. Each is under its method's name: the screened hybrid HSE06; DD-r²SCAN, which is r²SCAN with a share of 1/ε∞ = 0.417 of unscreened exact exchange; the middle-range hybrid HISS; or plain r²SCAN, whose gap is too narrow. The cell has 144 sites, on r²SCAN's lattice, with one mean-value k-point and smooth cutoffs centred on 510 eV (HSE06 and HISS) and 540 eV (DD-r²SCAN and r²SCAN). Each charge's start came from a search of many sites, shapes and spins in r²SCAN and HSE06, on an earlier build. HSE06 relaxed those starts. To find two states that a downhill path joins, one charge's structure is then given the other charge and relaxed. Each method relaxed both states at those spins, and followed each along the line through the minima, with closed shells kept unpolarised. Lower electronic states were searched for at both minima's structures, and not at the other points. The points take a looser SCF tolerance than the default, which moved a test's energy by under 0.2 meV. Where the carrier leaves its orbital on the defect, the difference of the two curves is extended as a straight line. Levels have Kumagai and Oba's correction (Phys. Rev. B 89, 195205), and count from that method's own band edges. The ions beyond the cell are added, as a second vibration that a point charge displaces, to the relaxation energies, Huang–Rhys factors, light, barriers and cross-sections. Cross-sections follow Alkauskas, Yan and Van de Walle (Phys. Rev. B 90, 075202), on each method's anharmonic curves. All take HSE06's electron–phonon coupling with the bands within 26 meV of the edge, uncorrected for the cell's charge, and a point charge's Sommerfeld factor at HSE06's harmonic mean mass. That analysis is by our own code. There is no spin–orbit coupling, dispersion term, vibrational entropy or narrowing of the gap by vibrations.", "lab_check": {"result": "This kind missed most of the marks that were set before it was compared with measurements. Only its levels passed. The figures are HSE06's, mostly for Si, Ge and GaN, and no gate oxide or silicon nitride was checked.", "levels": "Passed in HSE06 and DD-r²SCAN, and missed in the other two. 55 of 57 were found, and missed by 0.13 eV on average (10% of the gap), and by up to 0.67. DD-r²SCAN's missed by 0.13, HISS's by 0.18 and r²SCAN's by 0.28. Differences within a host missed by 0.14 eV, which is 90% of their mean size, though those over 0.2 eV had the right sign in 93% of pairs. The only three in oxides (Ga₂O₃ and ZnO) were all about 0.4 eV too shallow (34 to 71% of their depth). HSE06's gaps of GaN and AlN are 8% too narrow, and the other hybrids' 5 to 16% too wide. Oxides' gaps may be further off.", "relaxation_energies": "Missed. 20 were too large by 0.17 eV on average (53% of the measured mean), as an offset and not a factor, and the other hybrids' were larger still. In GaN about 0.07 eV of that comes from how the measured ones are defined. Changes within a host were good to 28%, and those over 0.1 eV had the right sign in 96% of pairs. Ten phonon energies were 37% too low, largely as they leave out the ions beyond the cell.", "light": "Missed. All 16 energies were too low, by 0.45 eV on average (17%; DD-r²SCAN's missed by 12% and HISS's by 11%) and by up to 1.3 in ZnO, though changes over 0.2 eV within a host all had the right sign. Ten widths in GaN were within 11% on average, but their order was unreliable.", "cross_sections": "Missed badly. 30 of 44 got a value. The 16 that release under three times their relaxation energy were off by a median factor of 10, and by up to 10⁵. The other 14 were off by a median factor of about 6,000, and by up to 10¹⁰ or more, nearly all too low, as were all 7 at attractive centres.", "barriers": "Missed. The cross-sections' own had a value for only 11, which missed by 0.02 eV on average, or as much as their size. Of the 16 classical barriers on the curves, 8 were under 0.1 eV, and the rest were 0.12 to 2.3 eV. So a high barrier or a small cross-section here doesn't show that the real capture is slow."}, "known_error": "A random sample, of 69 levels of 25 defects, was repeated in HSE06 in a cell about twice as large, at one k-point. In gaps over 2 eV the levels moved by 0.3% of the gap on average, the relaxation energies by 1.5% of their mean and the barriers by 5% of theirs. In narrower gaps those were 1.3%, 7% and 27%, the last mostly in a few cases. Cross-sections typically moved under twofold, but at worst by over 10⁵ (in Ge). By the later, fuller set of those repeats, about one in nine distances between the minima, and one in seven Huang–Rhys factors, moved by 10% or more. Searching 26 crossings in all coordinates changed their barriers by about 20% of their mean, and lowered 5 by over 0.1 eV. In a small cell, VASP's HSE06 repeated 172 sums of the two relaxation energies to 0.3% of their mean in the wider gaps, and to 0.5% in the narrower. In one more it ended in another electronic state, and was 55% higher. A barrier that rests on an extended curve is rough. Searching 61 defects again, with three times the random moves, found a lower state at 7 of their 183 stable charges (4%).", "definitions": "Q is the mass-weighted distance along the straight line from the higher charge's minimum (x = 0) to the lower's (x = 1). A charge's relaxation energy is its energy at the other's structure above its own minimum. Its phonon energy is from the cell's curvature along Q about that minimum, and its Huang–Rhys factor counts the phonons in its relaxation. A barrier on the curves is the least classical energy at which the two states meet, with the carrier at its band's edge. Tunnelling or a crossing off the line can make a real activation energy far lower, and a repulsive centre's field adds to it. Marcus's is (released − λ)²/4λ, for the mean relaxation energy λ, where the two are within twofold. A capture is inverted if it releases more than the final charge's relaxation energy. Light's energies are vertical ones, between the level and that band's edge. They're given where they lie in the gap and both charges keep the carrier on the defect, and don't show that it glows. A width is at half height, for a Gaussian. It takes one vibration along the line for all those in the cell, and so is narrower than they would give wherever soft and stiff ones both take part. A cross-section is for direct capture by many phonons alone, into one final structure, and is the coefficient over √(3kT/m), with the density-of-states mass. It leaves out capture through excited or hydrogen-like states, other vibrations, Auger capture and light, so a real one can be far larger. The carrier is taken to be in its band, though many oxides trap holes by themselves. A host's atom between the sites, with an empty site beside it, has sometimes just swung aside by about 1 Å, with its bonds whole. A small v is a vacancy.", "notes_with_values_in_HSE06_unless_they_name_another_method": ["Some of these results are doubtful; see the notes after them."], "band_gap_eV": {"HSE06": 7.82, "DD-r²SCAN": 10.58, "HISS": 8.97, "r²SCAN": 6.61}, "level_above_valence_band_eV": {"HSE06": 0.05, "DD-r²SCAN": 1.69, "HISS": 0.57, "r²SCAN": -0.21}, "distance_between_the_minima_u½Å": {"HSE06": 2.32, "DD-r²SCAN": 2.44, "HISS": 2.42, "r²SCAN": 0.8}, "longest_move_of_an_atom_Å": {"HSE06": 0.18, "DD-r²SCAN": 0.18, "HISS": 0.18, "r²SCAN": 0.07}, "part_of_each_relaxation_energy_from_ions_beyond_the_cell_eV": 0.33, "states": [{"charge": 1, "net_spin_μB": 2, "structure_in_HSE06": "One Al lies on a 4-fold site of Si, with 4 O at 1.66 to 1.82 Å. One Ge lies on a 4-fold site of Si, with 4 O at 1.70 to 1.82 Å. Those two atoms are 3.33 Å apart.", "relaxation_is_a_rough_one_from_an_extended_curve_in": "HSE06, HISS and r²SCAN", "relaxation_energy_eV": {"HSE06": 0.76, "DD-r²SCAN": 1.45, "HISS": 1.26, "r²SCAN": 0.37}, "phonon_energy_meV": {"HSE06": 28, "DD-r²SCAN": 39, "HISS": 38, "r²SCAN": 22}, "Huang_Rhys_factor": {"HSE06": 18.0, "DD-r²SCAN": 31.0, "HISS": 27.0, "r²SCAN": 4.3}}, {"charge": 0, "net_spin_μB": 1, "structure_in_HSE06": "One Al lies on a 4-fold site of Si, with 4 O at 1.69 to 1.85 Å. One Ge lies on a 4-fold site of Si, with 4 O at 1.71 to 1.80 Å. Those two atoms are 3.35 Å apart.", "relaxation_energy_eV": {"HSE06": 1.0, "DD-r²SCAN": 1.73, "HISS": 1.6, "r²SCAN": 0.4}, "phonon_energy_meV": {"HSE06": 36, "DD-r²SCAN": 48, "HISS": 47, "r²SCAN": 29}, "Huang_Rhys_factor": {"HSE06": 21.0, "DD-r²SCAN": 32.0, "HISS": 29.0, "r²SCAN": 4.9}}], "electron_capture": {"reaction": "Al_Si–Ge_Si(+1) + e⁻ → Al_Si–Ge_Si(0)", "centre": "attractive", "energy_released_eV": {"HSE06": 7.77, "DD-r²SCAN": 8.89, "HISS": 8.4, "r²SCAN": 6.82}, "barrier_rests_on_an_extended_curve_in": "HSE06, DD-r²SCAN, HISS and r²SCAN", "barrier_on_the_curves_eV": {"HSE06": "over 2.5", "DD-r²SCAN": "over 2.5", "HISS": "over 2.5", "r²SCAN": "over 2.5"}, "Marcus's_barrier_eV": {"HSE06": "over 2.5", "DD-r²SCAN": "over 2.5", "HISS": "over 2.5", "r²SCAN": "over 2.5"}, "emitted_light_eV": {"HSE06": 6.77, "DD-r²SCAN": 7.16, "HISS": 6.8, "r²SCAN": 6.42}, "its_width_at_0_K_eV": {"HSE06": 0.57, "DD-r²SCAN": 0.73, "r²SCAN": 0.49}, "absorbed_light_that_frees_the_carrier_eV": {"DD-r²SCAN": 10.34}, "doubts_on_the_cross_section": "In HSE06 the capture releases over three times its relaxation energy, where one vibration gives far too little, and other routes usually take over. An attractive centre often captures much faster through its hydrogen-like states.", "direct_multiphonon_cross_section_at_300_K_cm²": {"HSE06": "under 1e-24", "DD-r²SCAN": "under 1e-24", "HISS": "under 1e-24", "r²SCAN": "under 1e-24"}, "in_HSE06": {"coupling_eV_per_u½Å": 0.019, "coupling_taken_at": "Al_Si–Ge_Si(+1)", "Sommerfeld_factor_at_300_K": 25.0}}, "hole_capture": {"reaction": "Al_Si–Ge_Si(0) + h⁺ → Al_Si–Ge_Si(+1)", "centre": "neutral", "energy_released_eV": {"HSE06": 0.05, "DD-r²SCAN": 1.69, "HISS": 0.57, "r²SCAN": -0.21}, "barrier_rests_on_an_extended_curve_in": "HSE06 and DD-r²SCAN", "barrier_on_the_curves_eV": {"DD-r²SCAN": 0.02}, "Marcus's_barrier_eV": {"HSE06": 0.2, "DD-r²SCAN": 0.0, "HISS": 0.13, "r²SCAN": 0.23}, "emitted_light_eV": {"DD-r²SCAN": 0.24}, "absorbed_light_that_frees_the_carrier_eV": {"HSE06": 1.06, "DD-r²SCAN": 3.42, "HISS": 2.17, "r²SCAN": 0.19}, "doubts_on_the_cross_section": "A value over 1.0e-14 cm² passes what s-wave scattering allows at 300 K, so it only shows that the capture is very fast.", "direct_multiphonon_cross_section_at_300_K_cm²": {"HSE06": 4e-17, "DD-r²SCAN": 1.9e-14, "HISS": 5.2e-16}, "its_range_among_the_hybrids_in_decades": 2.7, "in_HSE06": {"coupling_eV_per_u½Å": 0.032, "coupling_taken_at": "Al_Si–Ge_Si(+1)", "Sommerfeld_factor_at_300_K": 1.0, "coefficient_at_300_K_cm³_per_s": 2.3e-10, "cross_section_cm²": {"150 K": 2.7e-18, "450 K": 1.4e-16}, "its_activation_energy_near_300_K_eV": 0.09}}, "agreement_between_methods": {"the_level_lies": {"in the gap's lower half": "HSE06, DD-r²SCAN and HISS", "outside the gap": "r²SCAN"}, "the_lower_barrier_on_the_curves_is": {"the hole's": "HSE06, DD-r²SCAN, HISS and r²SCAN"}, "the_electron's_capture_is": {"inverted": "HSE06, DD-r²SCAN, HISS and r²SCAN"}, "the_hole's_capture_is": {"not inverted": "HSE06, HISS and r²SCAN", "inverted": "DD-r²SCAN"}, "range_of_λ_among_the_hybrids_as_percent_of_its_mean": 54}, "atoms_in_HSE06": {"orbital_that_takes_the_carrier": "By Löwdin's projections at x = 0.5 and one k-point, which can make like atoms differ, it has 39% on O6 (mostly p), 14% on O2 (mostly p), 11% on O9 (mostly p) and 5% on O10 (mostly p), and 11% on the half of the atoms that is furthest from the defect.", "bonds_and_near_distances_that_change_most_Å_from_+1_to_0": ["O2–O6 2.78 → 2.91", "O6–Al1 1.793 → 1.690", "O6–Si1 1.678 → 1.589", "O9–Si2 1.640 → 1.602", "O8–Si1 1.586 → 1.618", "Si1–O10 1.587 → 1.617", "O1–Al1 1.663 → 1.690"], "columns": "atom | place at x = 0, in Å from the defect's middle | move to x = 1, in Å | moments at x = 0 and 1, in μB | Bader charges likewise", "nearest_atoms": ["Al1 | -0.45 1.28 0.97 | -0.08 0.09 0.03 | 0.03 0.01 | 2.58 2.58", "Ge1 | 0.45 -1.28 -0.97 | -0.07 0.06 0.05 | 0.02 0.02 | 2.62 2.62", "O1 | 1.10 1.41 1.53 | -0.03 0.00 -0.02 | 0.02 0.01 | -1.66 -1.67", "O2 | -1.67 0.70 1.99 | 0.08 -0.09 0.14 | 0.19 0.12 | -1.53 -1.58", "O3 | -0.64 -2.44 -1.54 | 0.00 0.00 0.03 | 0.00 0.00 | -1.47 -1.48", "O4 | 1.36 -1.75 0.39 | 0.00 0.01 -0.01 | 0.00 0.01 | -1.46 -1.47", "O5 | 1.38 -0.52 -2.19 | -0.07 0.01 0.02 | 0.06 0.03 | -1.44 -1.47", "O6 | -1.11 2.74 0.17 | 0.01 -0.02 0.00 | 0.65 0.05 | -1.11 -1.64", "O7 | -0.59 0.11 -0.42 | -0.12 -0.04 0.12 | 0.75 0.72 | -0.88 -0.89", "Si1 | -2.21 3.22 -1.00 | 0.10 -0.02 0.04 | 0.01 0.00 | 3.34 3.34", "O8 | -3.04 1.99 -1.55 | 0.01 0.02 0.01 | 0.01 0.00 | -1.66 -1.67", "O9 | -1.18 3.76 -2.11 | -0.08 0.01 -0.10 | 0.11 0.00 | -1.59 -1.68", "O10 | -3.10 4.30 -0.26 | 0.04 0.05 -0.08 | 0.04 0.00 | -1.64 -1.67", "Si2 | -0.61 5.16 -2.75 | -0.05 -0.01 -0.02 | 0.00 0.00 | 3.35 3.35"]}, "curves_in_HSE06": {"columns": "x | Q in u½Å | the cell's energy in eV above its own minimum, of Al_Si–Ge_Si(+1) | of Al_Si–Ge_Si(0). Brackets mark a point that the curve leaves out, as one charge's electrons are changing their state there or before it, and a dash one that wasn't obtained.", "points": ["-2.07 | -4.78 | 2.603 | –", "-1.54 | -3.56 | 1.405 | –", "-1.03 | -2.39 | 0.612 | (2.084)", "-0.57 | -1.33 | 0.181 | (1.394)", "0.00 | 0.00 | 0.000 | 0.672", "0.25 | 0.58 | 0.028 | 0.408", "0.50 | 1.16 | 0.098 | 0.193", "0.75 | 1.74 | (0.182) | 0.051", "1.00 | 2.32 | (0.265) | 0.000", "1.42 | 3.29 | (0.475) | 0.158", "1.81 | 4.19 | – | 0.614", "2.21 | 5.11 | – | 1.411", "2.62 | 6.06 | – | 2.610"]}, "host_crystal": {"primitive_cell_Å": ["4.9192 0.0000 0.0000", "-2.4596 4.2602 0.0000", "0.0000 0.0000 5.4160"], "supercell_matrix": [[-2, 1, 0], [-2, -3, 0], [2, 1, 2]], "nearest_image_Å": 13, "means_over_directions_in_r²SCAN": {"optical_permittivity": 2.4, "static_permittivity": 4.5, "mean_longitudinal_optical_phonon_meV": 124}, "masses_of_one_band_and_valley_in_HSE06": {"electron": {"density_of_states": 0.49, "harmonic_mean": 0.49}, "hole": {"density_of_states": 4.2, "harmonic_mean": 3.0}}}, "notes_on_the_results": {"notes_with_values_in_HSE06_unless_they_name_another_method": ["This Al_Si–Ge_Si(+1) lies 0.05 eV above the lowest that was found at that charge. The level between the two charges' lowest states is at 0.10 eV from the valence band's edge.", "In the search for starts this pair at +1 lay above its separated parts at every Fermi level, so there it isn't bound, and would last only while they can't move.", "When the lowest Al_Si–Ge_Si(+1) was given an electron, it relaxed to a state 0.09 eV above the lowest Al_Si–Ge_Si(0).", "In HISS the curves leave out one or more points at or between the minima, from where the energy or slope breaks from their trend, so barriers beyond that are less sure.", "In r²SCAN the level lies outside the gap, so one of the two charges would give up its carrier to a band.", "In r²SCAN part of the carrier's orbital lies far from the defect's middle, so its values may depend on the cell's size.", "A level that involves a strongly relaxed state can depend on the cell. "]}, "run_times": ["HSE06 relaxation and search for lower electronic states in our DFT code, 4 runs (144 atoms): 27 to 41 s each on one H100.", "HSE06 in our DFT code: both charges' relaxations, the points of both curves, and the searches for lower electronic states (144 atoms): 196 s on one H100.", "HSE06 relaxation of the perfect supercell, and band edges in the primitive cell, in our DFT code (144 atoms): 15 s on one H200.", "HSE06 electron–phonon couplings with the band edges in our DFT code (144 atoms): 94 s on one H100.", "DD-r²SCAN in our DFT code: both charges' relaxations, the points of both curves, and the searches for lower electronic states (144 atoms): 306 s on one H100.", "DD-r²SCAN relaxation of the perfect supercell, and band edges in the primitive cell, in our DFT code (144 atoms): 14 s on one H200.", "HISS in our DFT code: both charges' relaxations, the points of both curves, and the searches for lower electronic states (144 atoms): 265 s on one H100.", "HISS relaxation of the perfect supercell, and band edges in the primitive cell, in our DFT code (144 atoms): 24 s on one H200.", "r²SCAN in our DFT code: both charges' relaxations, the points of both curves, and the searches for lower electronic states (144 atoms): 738 s on 32 vCPUs (AMD EPYC 9755).", "r²SCAN relaxation of the perfect supercell, and band edges in the primitive cell, in our DFT code (144 atoms): 10 s on 32 vCPUs (AMD EPYC)."]}